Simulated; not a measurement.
{"film": "amorphous In₂O₃ (in cells of 150 atoms)", "defect": "one added H", "series": "Added H atoms in amorphous In₂O₃ (in cells of 150 atoms), from site to site", "method": "Plane-wave PAW DFT in our DFT code, at the one k-point (¼, ¼, ¼) and at the film's own fixed lattice. r²SCAN found the structures, with the middle of a smooth cutoff at 330 eV in the searches and then at 540 eV. HSE06, DD-PBE0 and HISS are single points at those structures, at 510 eV. DD-PBE0 has 1/ε∞ = 0.238 of exact exchange, by the film's calculated ε∞, and HISS is a double range-separated hybrid. An even number of electrons was relaxed without spin, and then tested for a lower magnetic state in r²SCAN, but in the hybrids only at saddles with a narrow gap. \"HSE06, relaxed\" is no single point, but has each structure converged again in HSE06. At each charge DFT relaxed starting structures about the site, and for a full shell that stayed there a learned potential proposed more. The lowest form at the site was taken, which needn't be the lowest in the cell. Where hops were searched, it then settled, step by step, into any lower minimum that it reaches with its electrons kept, either over less than 0.2 eV or, if that minimum is no hop away, by a way no higher than its lowest hop. Values are for the settled form unless they say otherwise. H was searched throughout one sphere, of radius 3.5 Å about an O, so its forms lie at different places. At +1 it's a hydroxyl. At −1 it was searched as H⁻ on metal, and separately as a hydroxyl beside two electrons that metals trap within 4.2 Å of the H, and a level takes the lower of those in each method unless it says otherwise. That second search mostly began by drawing two metals together as the O between them made way, or by making room for a lone pair on any Sn, Sb or Ge. It had no learned potential, hops or settling, so how fast its form arises is unknown, and charge 0 wasn't started from it. A hop moves an O or H by over 1.5 Å to another site, or changes what an H is bonded to. It keeps any trapped electrons at every minimum and saddle on its way, and in r²SCAN has a barrier back of at least 0.15 eV. Its barrier is r²SCAN's highest saddle over the start, with no zero-point energy or correction for images. Where it has several, those within 0.1 eV of that one were tested too, and some lower ones, as where its prefactor is large. Its rate adds the waiting time over any of them that lengthens the wait by a quarter or more in some method. An untested one may still be the slowest. A rate is along that one way, and counts no time in any minimum but the start. A hop's end may fall further. A single hop may be undone, so these aren't the activation energies of diffusion. Climbing-image nudged elastic bands (NEBs) ran towards the likeliest neighbouring minima. A saddle was sought at each hump, and any that converged was relaxed down both sides, until saddles, or NEBs with no hump, joined the two ends, or a few rounds had run. The lowest hops found are given, with each sort of end in turn. Rates are from harmonic transition-state theory with quantum modes and no thermal expansion, times Skodje and Truhlar's tunnelling factor for a parabolic barrier. A prefactor is one saddle's rate divided by exp(−barrier/kT), so it includes the zero-point energy, which the barrier leaves out. Every method's rate has r²SCAN's prefactor, in which any other mode within 15 cm⁻¹ of zero counts as 15. The modes are the whole cell's, at the lower cutoff. Structures and charges are r²SCAN's. A metal counts as bonded to O and to H within 2.65 and 2.45 Å for In. A bond to O is broken or made if it passes that by 0.15 Å on both sides. Coordinates are in Å from the O, the vacant site, the H or the middle of two H.", "film's_making": "The film is modelled by 6 cubic and periodic cells of 150 atoms, with no surface and no hydrogen of their own. They're fully oxidised (In at +3), so no cation dopes them, and they have no carriers. A learned potential cooled each from a melt, at 30 K/ps from 1,900 to 700 K, at no pressure. 6 more of this film's cells were dropped for beginning to crystallise. r²SCAN relaxed the cells to zero pressure, though a cube keeps a shear stress, mostly of 1 to 2 GPa, and aged them: it put a vacancy (neutral, and +2) or a proton at each O, or a hydride beside each metal atom, relaxed, undid that and relaxed again, and kept forms that were over 0.04 eV lower with no O–O or metal–metal bond. A wider search can still find lower ones. A sputtered or ALD film isn't made so, and its structure may differ.", "known_errors": "A random sample of defects was repeated, across some tens of amorphous oxides of In or Sn with various other cations. At the same structures, 55 r²SCAN barriers differed in VASP by 0.04 eV (root mean square; 5% of their mean). Against the RPA at the same structures, 227 barriers differed by 14% of their mean in r²SCAN, 8% in HSE06, 7% in DD-PBE0 and 18% in HISS (root mean squares). On average r²SCAN's were 7% lower, and HISS's 7% higher. The following tests are of the same methods in amorphous In–Ga–Zn oxides, and not in this film. At 34 sites r²SCAN's search was repeated with twice the effort and another seed. Of their 50 lowest barriers, 37 stayed within 0.05 eV. The rest moved by a median of 24%, and three several-fold, mostly as the defect began in another form. At the full cutoff and with opposite finite differences, 12 hops' r²SCAN prefactors moved by 0.08 of a decade (root mean square; 20%), but the harmonic approximation itself wasn't tested. Converged again in cells eight times as large, in r²SCAN at the lower cutoff, 61 barriers moved by 0.10 eV (root mean square; 12% of their mean), and most where the defect rearranges the film widely. Nine more had saddles whose filled level lay over r²SCAN's conduction edge or within 0.3 eV of it, and at least four of those ionised. Even with their electrons kept at the defect, the nine fell by 25% on average (17% in HSE06 at those structures), and two by over 75%. ", "lab_check": "Nothing that this method gives for defects in this film has been checked against measurements. Against six measured amorphous oxides with Sn or Mg, HSE06's gaps were on average 31% too narrow, and HISS's and DD-PBE0's 12 and 15% off (root mean squares). What follows is of the same method in oxides of In, Ga and Zn alone. We found no measurement of single hops in a film, or of H⁻'s, so only H⁺'s long-range diffusion was tested. For H⁺ in crystalline In₂O₃, HSE06's diffusivity at 450 °C was 6 times the measured one, within our bar of 30 times, but its activation energy was 44% (0.21 eV) too high, which misses our bar of 25%. In amorphous InGaZnO₄, HSE06's diffusivity (a geometric mean of eight cells) was off from four measured ones by a factor of 12 (from the logarithms' root mean square), within the bar of 30, being about 12 times too low at 100 °C and 19 times too high at 400. Its activation energy was 54% (0.44 eV) over the slope through those four, which misses the bar of 25%, and the other methods' were 46 to 68% over. The search was widened after the first comparison, in which HSE06 had a factor of 14 and 61%. The four are from one study, by way of a later paper's figure, of films rich in H whose ratio we took to be 1:1:1, and don't lie on one line: deuterium's slope up to 200 °C is 0.89 eV, and H's from 300 °C is 1.29. In crystalline ZnO, where we set no bar as measured slopes disagree, HSE06's diffusivity at 300 °C was about 85 times two measured ones, which traps may lower. Models of films' anneals and transistors' drift that were built on like calculations have missed their tests against measurements.", "cell": {"atoms": "In60 O90", "side_Å": 12.55, "film's_density_g/cm³": 7.01}, "site": "cell 6, site 63, an O that was chosen at random, apart from its cell's others", "charges": [{"charge": "+1", "start": {"hydrogen_is": "a hydroxyl", "hydrogen": [{"nearest_O_Å": 1.039, "next_O_Å": 1.43, "between_those_O_Å": 2.47, "nearest_O's_metals": "In at 2.15 Å (5 O), In at 2.22 Å (6 O), In at 2.32 Å (6 O)", "Bader_charge_e": 0.62}]}, "search": "13 relaxations at neighbouring places, 38 NEBs and 34 saddles", "hops": [{"hop": "the proton moves to another O", "saddles_on_the_way": 3, "H_moves_Å": [3.07], "film's_change": {"furthest_move": "In by 0.93 Å", "move_over_0.5_Å": "1 In and 3 O", "bonds_broken": "4 In–O", "bonds_made": "3 In–O"}, "saddle": {"its_unstable_mode_moves_most": "H", "hydrogen": [{"nearest_O_Å": 1.222, "next_O_Å": 1.24, "between_those_O_Å": 2.42, "nearest_O's_metals": "In at 2.15 Å (6 O), In at 2.20 Å (6 O), In at 2.43 Å (6 O)", "Bader_charge_e": 0.6}], "atoms_within_3.5_Å_of_the_moving_H_xyz": "H 0.00 0.00 0.00; O 0.53 -1.05 0.35; O -0.89 0.85 -0.18; In -1.90 -1.05 0.42; O 1.01 0.53 -2.03; In 0.89 -1.56 -1.76; O 1.67 1.71 1.21; O -1.33 -1.77 -1.52; In -0.33 2.42 1.12; In 1.94 -0.38 1.83; In 2.33 1.63 -0.87; O -2.52 -0.08 2.13; In -1.98 2.08 -1.70; O 0.49 -0.06 3.30; O 3.49 -0.24 0.08", "imaginary_wavenumber_cm⁻¹": 1069}, "end": {"hydrogen_is": "a hydroxyl", "hydrogen": [{"nearest_O_Å": 0.97, "next_O_Å": 2.49, "between_those_O_Å": 3.38, "nearest_O's_metals": "In at 2.19 Å (6 O), In at 2.23 Å (6 O), In at 2.28 Å (6 O)", "Bader_charge_e": 0.57}]}, "end_over_the_start_eV": {"r²SCAN": 0.98, "HSE06": 1.04, "DD-PBE0": 1.04, "HISS": 1.08, "HSE06, relaxed": 1.04}, "barrier_eV": {"r²SCAN": 1.18, "HSE06": 1.28, "DD-PBE0": 1.27, "HISS": 1.41, "HSE06, relaxed": 1.28}, "barrier's_range_across_methods": {"eV": 0.23, "percent_of_their_mean": 18}, "zero-point_change_eV": -0.13, "other_saddles_that_slow_it": [{"over_r²SCAN's_highest_eV": {"r²SCAN": -0.07, "HSE06": -0.1, "DD-PBE0": -0.1, "HISS": -0.19}, "imaginary_wavenumber_cm⁻¹": 229, "zero-point_change_eV": -0.03, "prefactor_THz": {"100 °C": 76.0, "250 °C": 88.0, "400 °C": 100.0}}], "rates": {"100 °C": {"prefactor_THz": 850.0, "log10_of_the_rate_per_second": {"r²SCAN": -1.3, "HSE06": -2.5, "DD-PBE0": -2.4, "HISS": -4.1, "HSE06, relaxed": -2.5}, "range_in_decades": 2.8, "H's_rate_over_D's": 1.4}, "250 °C": {"prefactor_THz": 390.0, "log10_of_the_rate_per_second": {"r²SCAN": 2.9, "HSE06": 2.1, "DD-PBE0": 2.2, "HISS": 1.0, "HSE06, relaxed": 2.1}, "range_in_decades": 2.0, "H's_rate_over_D's": 1.4}, "400 °C": {"prefactor_THz": 270.0, "log10_of_the_rate_per_second": {"r²SCAN": 5.4, "HSE06": 4.7, "DD-PBE0": 4.7, "HISS": 3.8, "HSE06, relaxed": 4.7}, "range_in_decades": 1.5, "H's_rate_over_D's": 1.4}}, "notes": ["Its rates, and H's over D's (in r²SCAN), count the other saddle given too, while the barrier and the prefactor beside them are those of r²SCAN's highest alone. A height over it is from single points at both saddles, as the search left them, with spin tested only at a narrow gap. Relaxed HSE06 takes HSE06's."]}, {"hop": "the proton moves to another O", "saddles_on_the_way": 1, "at_the_highest": "H turns on its O", "H_moves_Å": [2.89], "film's_change": {"furthest_move": "In by 1.12 Å", "move_over_0.5_Å": "2 In and 2 O", "bonds_broken": "4 In–O", "bonds_made": "2 In–O"}, "saddle": {"its_unstable_mode_moves_most": "H", "hydrogen": [{"nearest_O_Å": 0.972, "next_O_Å": 2.15, "between_those_O_Å": 2.92, "nearest_O's_metals": "In at 2.21 Å (6 O), In at 2.23 Å (5 O), In at 2.54 Å (6 O)", "Bader_charge_e": 0.56}], "atoms_within_3.5_Å_of_the_moving_H_xyz": "H 0.00 0.00 0.00; O -0.06 0.30 -0.92; O -0.77 -1.68 1.10; In -0.48 -1.85 -1.14; In 0.28 2.28 0.06; O 2.09 -0.50 1.01; O -0.06 1.47 1.96; O -2.49 0.56 0.19; In 0.54 -0.62 2.51; O 1.50 -2.17 -1.93; In -2.24 1.54 1.97; O 2.39 2.38 0.37; O 2.08 0.89 -2.61; In -3.02 -1.35 1.04; O -2.66 -2.07 -0.94", "imaginary_wavenumber_cm⁻¹": 676}, "end": {"hydrogen_is": "a hydroxyl", "hydrogen": [{"nearest_O_Å": 1.027, "next_O_Å": 1.52, "between_those_O_Å": 2.5, "nearest_O's_metals": "In at 2.17 Å (6 O), In at 2.19 Å (5 O), In at 2.30 Å (5 O)", "Bader_charge_e": 0.62}]}, "end_over_the_start_eV": {"r²SCAN": 0.45, "HSE06": 0.52, "DD-PBE0": 0.5, "HISS": 0.62, "HSE06, relaxed": 0.52}, "barrier_eV": {"r²SCAN": 1.46, "HSE06": 1.52, "DD-PBE0": 1.51, "HISS": 1.6, "HSE06, relaxed": 1.52}, "barrier's_range_across_methods": {"eV": 0.14, "percent_of_their_mean": 9}, "zero-point_change_eV": -0.03, "rates": {"100 °C": {"prefactor_THz": 150.0, "log10_of_the_rate_per_second": {"r²SCAN": -5.6, "HSE06": -6.4, "DD-PBE0": -6.3, "HISS": -7.4, "HSE06, relaxed": -6.4}, "range_in_decades": 1.8, "H's_rate_over_D's": 1.2}, "250 °C": {"prefactor_THz": 160.0, "log10_of_the_rate_per_second": {"r²SCAN": 0.1, "HSE06": -0.4, "DD-PBE0": -0.4, "HISS": -1.2, "HSE06, relaxed": -0.4}, "range_in_decades": 1.3, "H's_rate_over_D's": 1.2}, "400 °C": {"prefactor_THz": 180.0, "log10_of_the_rate_per_second": {"r²SCAN": 3.3, "HSE06": 2.9, "DD-PBE0": 2.9, "HISS": 2.3, "HSE06, relaxed": 2.9}, "range_in_decades": 1.0, "H's_rate_over_D's": 1.2}}}, {"hop": "the proton moves to another O", "saddles_on_the_way": 3, "at_the_highest": "H turns on its O", "H_moves_Å": [3.39], "film's_change": {"furthest_move": "O by 0.75 Å", "move_over_0.5_Å": "1 O", "bonds_broken": "1 In–O", "bonds_made": "1 In–O"}, "saddle": {"its_unstable_mode_moves_most": "H", "hydrogen": [{"nearest_O_Å": 0.976, "next_O_Å": 2.19, "between_those_O_Å": 3.12, "nearest_O's_metals": "In at 2.11 Å (5 O), In at 2.19 Å (6 O)", "Bader_charge_e": 0.54}], "atoms_within_3.5_Å_of_the_moving_H_xyz": "H 0.00 0.00 0.00; O -0.15 0.21 -0.94; O 1.03 -0.59 1.84; In 0.40 2.17 -0.39; In -1.10 -1.76 -0.89; O -1.94 -0.87 0.79; O 2.28 1.20 -0.17; O 1.21 -2.15 -0.85; In 2.50 -0.95 0.40; O -0.50 2.24 1.50; In -0.92 -0.56 2.53; O -1.78 2.51 -1.23", "imaginary_wavenumber_cm⁻¹": 226}, "end": {"hydrogen_is": "a hydroxyl", "hydrogen": [{"nearest_O_Å": 0.977, "next_O_Å": 2.07, "between_those_O_Å": 2.72, "nearest_O's_metals": "In at 2.18 Å (5 O), In at 2.23 Å (6 O), In at 2.24 Å (5 O)", "Bader_charge_e": 0.59}]}, "end_over_the_start_eV": {"r²SCAN": 0.69, "HSE06": 0.77, "DD-PBE0": 0.76, "HISS": 0.82, "HSE06, relaxed": 0.76}, "barrier_eV": {"r²SCAN": 1.58, "HSE06": 1.66, "DD-PBE0": 1.65, "HISS": 1.76, "HSE06, relaxed": 1.64}, "barrier's_range_across_methods": {"eV": 0.18, "percent_of_their_mean": 11}, "zero-point_change_eV": -0.02, "rates": {"100 °C": {"prefactor_THz": 100.0, "log10_of_the_rate_per_second": {"r²SCAN": -7.3, "HSE06": -8.3, "DD-PBE0": -8.3, "HISS": -9.7, "HSE06, relaxed": -8.1}, "range_in_decades": 2.4, "H's_rate_over_D's": 0.9}, "250 °C": {"prefactor_THz": 130.0, "log10_of_the_rate_per_second": {"r²SCAN": -1.1, "HSE06": -1.8, "DD-PBE0": -1.8, "HISS": -2.8, "HSE06, relaxed": -1.7}, "range_in_decades": 1.7, "H's_rate_over_D's": 1.0}, "400 °C": {"prefactor_THz": 160.0, "log10_of_the_rate_per_second": {"r²SCAN": 2.4, "HSE06": 1.8, "DD-PBE0": 1.9, "HISS": 1.0, "HSE06, relaxed": 1.9}, "range_in_decades": 1.3, "H's_rate_over_D's": 1.0}}}]}, {"charge": "−1", "start": {"hydrogen_is": "H on metal", "hydrogen": [{"nearest_O_Å": 2.587, "its_metals": "In at 1.98 Å (5 O), In at 2.09 Å (5 O), In at 2.30 Å (5 O)", "Bader_charge_e": -0.47}]}, "search": "22 relaxations at neighbouring places, 11 NEBs and 17 saddles", "ionising": "It can give electrons to the conduction band, as it becomes a hydroxyl. In r²SCAN the lowest such way found has its top 1.10 eV over the start. That is only an upper bound, and has no rate, since the band lies well over its true edge at this k-point.", "hops": [{"hop": "H moves among the metals", "saddles_on_the_way": 1, "H_moves_Å": [2.94], "film's_change": {"furthest_move": "O by 2.19 Å", "move_over_0.5_Å": "2 O and 1 In", "bonds_broken": "3 In–O", "bonds_made": "1 In–O"}, "saddle": {"its_unstable_mode_moves_most": "H", "hydrogen": [{"nearest_O_Å": 2.329, "its_metals": "In at 1.90 Å (5 O), In at 1.90 Å (4 O)", "Bader_charge_e": -0.41}], "atoms_within_3.5_Å_of_the_moving_H_xyz": "H 0.00 0.00 0.00; In 1.08 1.34 0.81; In -1.69 -0.09 0.87; O 0.48 1.36 -1.83; O -1.88 -0.53 -1.33; O -0.30 0.34 2.36; O 1.99 -0.58 1.28; In 1.30 -2.38 -0.39; O 1.22 -1.25 -2.35; In -0.48 -0.15 -2.92; O -0.56 -3.01 0.27; O -2.51 1.80 0.50; O 2.92 1.35 -0.39; O 0.21 3.34 0.25", "imaginary_wavenumber_cm⁻¹": 63}, "end": {"hydrogen_is": "H on metal", "hydrogen": [{"nearest_O_Å": 2.399, "its_metals": "In at 1.94 Å (4 O), In at 2.01 Å (5 O)", "Bader_charge_e": -0.45}]}, "end_over_the_start_eV": {"r²SCAN": 0.61, "HSE06": 0.47, "DD-PBE0": 0.48, "HISS": 0.33}, "barrier_eV": {"r²SCAN": 0.85, "HSE06": 0.66, "DD-PBE0": 0.67, "HISS": 0.51}, "barrier's_range_across_methods": {"eV": 0.34, "percent_of_their_mean": 50}, "zero-point_change_eV": 0.08, "rates": {"100 °C": {"prefactor_THz": 0.25, "log10_of_the_rate_per_second": {"r²SCAN": 0.0, "HSE06": 2.5, "DD-PBE0": 2.3, "HISS": 4.5}, "range_in_decades": 4.5, "H's_rate_over_D's": 0.8}, "250 °C": {"prefactor_THz": 0.43, "log10_of_the_rate_per_second": {"r²SCAN": 3.5, "HSE06": 5.3, "DD-PBE0": 5.2, "HISS": 6.7}, "range_in_decades": 3.2, "H's_rate_over_D's": 0.9}, "400 °C": {"prefactor_THz": 0.54, "log10_of_the_rate_per_second": {"r²SCAN": 5.4, "HSE06": 6.8, "DD-PBE0": 6.7, "HISS": 7.9}, "range_in_decades": 2.5, "H's_rate_over_D's": 0.9}}}], "notes": ["At the start, relaxing in HSE06 led to another structure, with a move of 0.5 Å, so that has no value."]}], "note_on_the_runs": "A run of rough relaxations has up to four, with the time of all and the steps of the longest.", "run_times": ["rough r²SCAN relaxations of a search, in our DFT code, 10 runs (151 atoms): 140 to 889 s each on 4 vCPUs (AMD EPYC, Intel Xeon).", "rough r²SCAN bands, with their saddles and descents, in our DFT code, 49 runs (151 atoms): 183 to 6,955 s each on 4 vCPUs (AMD EPYC, Intel Xeon).", "r²SCAN saddle search and single point, in our DFT code, 5 runs (151 atoms): 153 to 600 s each on 8 vCPUs (AMD EPYC, Intel Xeon).", "single points in HSE06, DD-PBE0, HISS, with the search for lower states, in our DFT code, 8 runs (151 atoms): 506 to 2,028 s each on 16 vCPUs (AMD EPYC, Intel Xeon).", "HSE06 saddle search and single point, in our DFT code, 4 runs (151 atoms): 615 to 2,040 s each on 16 vCPUs (AMD EPYC, Intel Xeon).", "r²SCAN relaxation and single point, in our DFT code, 4 runs (151 atoms): 139 to 222 s each on 8 vCPUs (AMD EPYC, Intel Xeon).", "HSE06 relaxation and single point, in our DFT code, 4 runs (151 atoms): 370 to 539 s each on 16 vCPUs (AMD EPYC, Intel Xeon).", "the whole cell's rough r²SCAN force constants, by finite differences, in our DFT code, 7 runs (151 atoms): 154 to 236 s each on one H100.", "single points in r²SCAN, HSE06, DD-PBE0, HISS, with the search for lower states, in our DFT code, 2 runs (151 atoms): 40 to 87 s each on one H100."]}